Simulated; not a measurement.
{"formula": "Hf3Cu2", "space_group": "I4/mmm", "property": "optical response and colour of a metal", "method": {"name": "r²SCAN", "program": "dft", "known_error": "In our tests on 21 metals, its reflectance near 633 nm missed the measured one by 4 percentage points in the median, but by 19 to 28 in copper, TiN and AuAl₂, and in an earlier test by 38 in VN."}, "notes": ["The spectrum is that of independent particles, without local fields or spin–orbit coupling. The free electrons' damping isn't calculated, but taken as 0.1 eV. The transitions between bands are smeared by 0.1 eV, and their lifetimes, which would smooth peaks and dips, are left out.", "A reflectance is a flat surface's at normal incidence, and the colour is that of its mirror reflection in daylight. They and ε are means over polarisations. The film is free-standing and has that mean ε, and the sunlight is AM1.5G. The sphere is far smaller than the wavelength, and a value for a range is a mean over photon energy.", "r²SCAN puts the filled d bands of Cu too high, so any transitions from them begin too low, in a true metal by some tenths of an eV.", "The lowest plasmon is taken as the first energy at which ε₁ rises through zero with an ε₂ under 2, or under 5 if that zero is sharp. The strongest peak of energy loss can lie far higher. Over 8 eV ε₁ often grazes zero, so the plasmon can be many eV wide, and another zero could have counted. Its energy hasn't been tested against measurement."], "structure": {"cell": {"a": 3.228, "c": 17.074}, "sites": [["Hf", "2a", 0, 0, 0], ["Hf", "4e", 0, 0, 0.3766], ["Cu", "4e", 0, 0, 0.2143]], "relaxed_in": "r²SCAN", "starting_structure": "a calculated one from the Alexandria database"}, "values": {"unscreened_plasma_energy_of_free_electrons_eV": 3.82, "least_unscreened_plasma_energy_over_polarisations_eV": 2.57, "polarisation_of_plasmon_and_onset": "across c", "lowest_plasmon_eV": 16.33, "interband_onset_eV": null, "reflectance_percent": {"450 nm": 51, "550 nm": 53, "633 nm": 57, "650 nm": 56}, "permittivity_at_633_nm": {"ε1": 2.5, "ε2": 27}, "interband_ε2": {"0.5 eV": 80, "0.75 eV": 68, "1 eV": 31, "1.25 eV": 14, "1.5 eV": 13, "2 eV": 26, "3 eV": 15, "5 eV": 7.7}, "colour_CIELAB": {"L*": 79, "a*": 1, "b*": 2, "C*": 3}, "sunlight_absorbed_by_an_opaque_piece_percent": 42, "daylight_through_a_10_nm_film_percent": 21, "width_of_hyperbolic_range_eV": 0.0, "absorption_of_a_small_sphere_in_water_um2_per_um3": {"400 to 700 nm": 14, "700 to 1350 nm": 6.4}, "mean_interband_ε2_from_800_to_2500_nm": 39}, "ground_state": {"method": "r²SCAN", "program": "dft", "energy_above_hull_meV_per_atom": 73, "magnetic_order": "none"}, "notes_on_the_results": {"notes": ["The free electrons' plasma energy is 3.82 eV (4.3 across c and 2.6 along c). The plasmon is given for light polarised across c, where the crystal conducts best. That polarisation's ε₁ first rises through zero at 1.43 eV, but with an ε₂ of 12 that is too damped to count as a plasmon. The lowest zero that is sharp, or has little loss, is the plasmon at 16.33 eV.", "Up to 8 eV, the mean ε₂ of the transitions between bands has a local peak of 27 at 1.9 eV. For light polarised across c, the ε₂ of the transitions between bands is already over 1 at 0.3 eV, the lowest energy that is looked at, so no onset is given. A clear window, in which it stays under 1 just above the plasmon, is looked for only where the plasmon lies under 5 eV.", "At 633 nm, depending on the polarisation, it reflects 55% across c and 60% along c, a contrast of 5 points.", "Between 0.5 and 5 eV, a small sphere of it in water absorbs with its most prominent peak at 1.36 eV, where its cross-section for each volume is 11 μm² per μm³ and ε is −4.0 + 12i for the polarisation that absorbs most. By 5 eV that cross-section has risen further, to 67. The sphere's plasmon needs ε₁ near −3.5 and a small ε₂.", "From 2.93 eV to 3.54 eV, ε₁ is negative for one polarisation and positive for another, and that is the widest of several such stretches. But to count as hyperbolic it has to be larger in size than ε₂ in both, and no such range is 0.05 eV wide. Within that stretch it comes nearest at 3.40 eV, where ε is 1.0 + 14i across c and −4.1 + 12i along c."]}, "run_times": {"this_property": ["r²SCAN single point with independent-particle optics (5 atoms, 675 k-points, 101 bands, k·p interpolation between the k-points): 67 s on 4 vCPUs (Intel Xeon)."]}}